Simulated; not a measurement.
{"formula": "MoRu3", "space_group": "Pmmn", "property": "Bader charges", "method": {"name": "r²SCAN, with Bader's analysis of the density", "program": "our DFT code", "known_error": "In our tests on over 100 crystals, our DFT code's and VASP's mean charges of an element differed by 0.01 e in the median, and by about 0.3 e at most, in perchlorates, where our DFT code's match a calculation with all the electrons."}, "notes": ["Sites are numbered by element in the order of the structure's list, and are given only where an element's atoms differ by 0.05 e or more.", "A Bader charge is not an oxidation state: in a salt it's usually smaller, and in an alloy it also counts how the atoms share the space.", "Our own script averages the atoms' charges, and gives any maximum of the density on a bond between two like atoms of a non-metal or metalloid to those atoms.", "Electrons between the atoms, as in an electride, count as an atom's unless the density has a maximum there."], "caution": "The crystal's structure or ground state is in some doubt; see the notes after the results.", "values": {"mean_charges_e": {"Mo": 0.82, "Ru": -0.27}, "charges_of_unlike_sites_e": {"Ru1": -0.23, "Ru2": -0.26, "Ru3": -0.27, "Ru4": -0.29}, "mean_basin_volumes_Å3": {"Mo": 12.7, "Ru": 14.5}}, "structure": {"origin_choice": 2, "cell": {"a": 5.44, "b": 13.132, "c": 4.712}, "sites": [["Mo", "2a", 0.25, 0.25, 0.0049], ["Mo", "4e", 0.25, 0.5893, 0.6614], ["Ru", "2b", 0.25, 0.75, 0.0059], ["Ru", "4e", 0.25, 0.0838, 0.3381], ["Ru", "4f", 0.0019, 0.25, 0.4998], ["Ru", "8g", 0.003, 0.0851, 0.8353]], "relaxed_in": "r²SCAN", "starting_structure": "a calculated one from the Alexandria database"}, "ground_state": {"method": "r²SCAN", "program": "our DFT code", "energy_above_hull_meV_per_atom": 61, "magnetic_order": "none"}, "notes_on_the_results": {"notes": ["The remaining notes are on the crystal's structure and ground state.", "The crystal lies 61 meV per atom above another structure of this formula, one from the Materials Project in space group P6_3/mmc."]}, "run_times": {"this_property": ["Our DFT code, r²SCAN single point with Bader charges (24 atoms, 288 k-points): 47 s on 16 vCPUs (Intel Xeon)."]}}